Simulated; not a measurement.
{"formula": "Ba4Mn2O7", "space_group": "Cmce", "property": "Bader charges", "method": {"name": "r²SCAN+U (U = 1.7 eV on Mn), with Bader's analysis of the density", "program": "our DFT code", "known_error": "In our tests on over 100 crystals, our DFT code's and VASP's mean charges of an element differed by 0.01 e in the median, and by about 0.3 e at most, in perchlorates, where our DFT code's match a calculation with all the electrons."}, "notes": ["Sites are numbered by element in the order of the structure's list, and are given only where an element's atoms differ by 0.05 e or more.", "A Bader charge is not an oxidation state: in a salt it's usually smaller, and in an alloy it also counts how the atoms share the space.", "Our own script averages the atoms' charges, and gives any maximum of the density on a bond between two like atoms of a non-metal or metalloid to those atoms.", "The remaining notes are on the crystal's structure and ground state.", "In our tests on oxides, the gap in r²SCAN with a U missed measured ones by 0.5 eV on average, and was about as often too wide as too narrow.", "r²SCAN+U can choose the wrong magnetic order, or give one to a crystal that really has none."], "structure": {"cell": {"a": 13.134, "b": 5.714, "c": 11.303}, "sites": [["Ba", "16g", 0.1457, 0.2384, 0.1271], ["Mn", "8f", 0, 0.2398, 0.8714], ["O", "4a", 0, 0, 0], ["O", "8f", 0, 0.0011, 0.2672], ["O", "16g", 0.148, 0.2354, 0.384]], "relaxed_in": "r²SCAN+U (U = 1.7 eV on Mn)", "starting_structure": "a guess, made by putting other elements into another crystal's structure, and relaxing or resizing it with learned potentials"}, "values": {"mean_charges_e": {"Ba": 1.52, "Mn": 1.68, "O": -1.35}, "charges_of_unlike_sites_e": {"O1": -1.35, "O2": -1.31, "O3": -1.37}, "mean_basin_volumes_Å3": {"Ba": 23.5, "Mn": 9.7, "O": 14.1}}, "ground_state": {"method": "r²SCAN+U", "program": "our DFT code", "energy_above_hull_meV_per_atom": 0, "magnetic_order": "antiferromagnetic"}, "run_times": {"this_property": ["Our DFT code, r²SCAN+U single point with Bader charges (26 atoms, 120 k-points, spin-polarised): 78 s on 16 vCPUs (AMD EPYC)."]}}